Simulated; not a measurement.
{"formula": "Sr3La3Zn2RuO12", "space_group": "Cm", "property": "band gap", "method": {"name": "HSE06, without phonons or spin–orbit coupling", "program": "dft", "known_error": "In our one test on a magnet of a 4d or 5d metal HSE06's gap was about 2 eV wider than the measured one, and in 44 magnetic insulators of 3d metals it missed by 0.7 eV on average."}, "notes": ["Whether the gap is direct is judged in the zone of the magnetic cell, which is twice as large as the crystal's primitive cell and folds its bands.", "The remaining notes are on the crystal's structure and ground state.", "r²SCAN can choose the wrong magnetic order, or give one to a crystal that really has none."], "caution": "The crystal's structure or ground state is in some doubt; see the notes after the results.", "values": {"band_gap_eV": 1.91, "gap_type": "indirect", "least_direct_gap_eV": 1.95}, "structure": {"cell": {"a": 12.683, "b": 5.532, "c": 10.441, "beta": 127.2}, "sites": [["Sr", "2a", 0, 0, 0], ["Sr", "2a", 0.0498, 0, 0.6666], ["Sr", "2a", 0.3349, 0, 0.6617], ["La", "2a", 0.3743, 0, 0.3084], ["La", "2a", 0.6559, 0, 0.3139], ["La", "2a", 0.7253, 0, 0.0074], ["Zn", "2a", 0.0347, 0, 0.3291], ["Zn", "2a", 0.3624, 0, 0.9933], ["Ru", "2a", 0.6886, 0, 0.6606], ["O", "2a", 0.1939, 0, 0.0086], ["O", "2a", 0.2089, 0, 0.3421], ["O", "2a", 0.5385, 0, 0.6763], ["O", "2a", 0.541, 0, 0.0023], ["O", "2a", 0.8298, 0, 0.3047], ["O", "2a", 0.8376, 0, 0.6429], ["O", "4b", 0.0975, 0.257, 0.4953], ["O", "4b", 0.2731, 0.2547, 0.8226], ["O", "4b", 0.4434, 0.2484, 0.1646]], "relaxed_in": "r²SCAN", "starting_structure": "a calculated one from the Materials Project"}, "ground_state": {"method": "r²SCAN", "program": "dft", "energy_above_hull_meV_per_atom": 18, "band_gap_eV": 0.79, "magnetic_order": "antiferromagnetic"}, "notes_on_the_results": {"notes": ["The remaining notes are on the crystal's structure and ground state.", "The ground state leaves out spin–orbit coupling, which is strong on Ru, and can change or remove the moments, and with them the order and any gap."]}, "run_times": {"this_property": ["HSE06 single point with band energies (42 atoms, 12 k-points, bands at 5 k-points, spin-polarised): 1.9 min on 32 vCPUs (AMD EPYC)."]}}